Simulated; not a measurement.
{"material": "amorphous B₇₈H₂₂ at 2.230 g/cm³", "family": "covalent amorphous films", "design": {"base": "B", "second": "H", "second_percent": 22, "third": null, "third_percent": 0, "fourth": null, "fourth_percent": 0, "packing": 102}, "nominal_atomic_percent": {"B": 78.0, "H": 22.0}, "method": "Learned potentials (NEPs) cooled 6 melts of about 118 atoms (starting temperature 1900 to 2200 K) at 4.3 to 20 K/ps, at the design's density. Of several coolings of each, the amorphous one of lowest energy was annealed by the learned potential PET-MAD. The amorphous ones were 6 from NEP89. r²SCAN+rVV10 then relaxed each glass's atoms at 0 K. Springs hindered gas molecules from forming while it was hot, and where there is Si they also hinder any O from bonding to C or H. The density is an input. So fast a quench leaves far more dangling bonds than a real film has, and the composition may really crystallise or unmix. VASP then calculated the cells in r²SCAN+rVV10 at one k-point, without spin. A cell counts as relaxed if no force is over 0.15 eV/Å. A learned potential proposes how the ions follow a strain or a field, and directions in which it slides are pinned. That can leave one cell's modulus a fifth too high. The moduli are Voigt's averages, an upper bound. Neighbours are counted within 0.4 Å of the sum of their covalent radii but not across four-membered rings, and their means are over the atoms other than hydrogen. The mean bond length averages each kind of bond's median, and leaves out bonds to hydrogen. The formation energy is from the elements' crystals and molecules, whose runs had their own cutoff and k-meshes, with no correction. The electrons' responses are plain r²SCAN's. The spectrum is of independent electrons on a finer mesh, with the empty bands raised by HSE06's shift. The index is at 633 nm, from ε∞ in a finite field, with that spectrum's dispersion. A defect's absorption can pull a cell's index below √ε∞.", "check_against_measurements": {"summary": "Against measurements on deposited films, at their measured densities, this method's mean error, and its root-mean-square error in a change, were: Young's modulus 15% high and 31% (9 cases, and 4 with no value); index 31% high and 76% (10 cases, and 7 with no value); dielectric constant κ 4% low and 23% (13 cases, and 1 with no value). Over amorphous materials of all sorts, they were 1% high and 2% for 50 bond lengths, and 1% high and 13% for 53 coordination numbers. The index did no better than predicting no change. No formation energy or thermal conductivity was compared.", "properties": {"Young's modulus": {"bar": "missed, with an error in a change of 31%, against a bar of 22% and 143% for predicting no change", "least_change_taken_as_resolved": "37%"}, "dielectric constant κ": {"bar": "missed, with an error in a change of 23%, against a bar of 15% and 40% for predicting no change", "least_change_taken_as_resolved": "27%"}, "mean bond length": {"bar": "missed, with an error in a change of 2.7% among films, against a bar of 2% and 22% for predicting no change", "least_change_taken_as_resolved": "4%"}, "mean coordination number": {"bar": "missed, with an error in a change of 13% (15% among films), against a bar of 10% and 69% for predicting no change", "least_change_taken_as_resolved": "17%"}}, "failed": {"refractive index": "an error in a change of 76%, against a bar of 3.5% and 18% for predicting no change"}}, "caution": "Some of these results are doubtful; see the notes after them.", "density_g_per_cm3": {"mean": 2.23, "standard_error": 0.0, "cells": 6}, "youngs_modulus_gpa": {"mean": 301.959, "standard_error": 6.505, "cells": 6}, "refractive_index": {"mean": 3.325, "standard_error": 0.061, "cells": 2}, "static_dielectric_constant": {"mean": 16.631, "standard_error": 0.55, "cells": 2}, "mean_coordination": {"mean": 6.174, "standard_error": 0.008, "cells": 6}, "mean_bond_length_angstrom": {"mean": 1.764, "standard_error": 0.002, "cells": 6}, "formation_energy_ev_per_atom": {"mean": 0.149, "standard_error": 0.009, "cells": 6}, "pressure_gpa": {"mean": 13.042, "standard_error": 0.641, "cells": 6}, "reuss_lower_bound_on_youngs_modulus_gpa": 286.578, "neighbours": {"B": {"B": {"number": 5.833, "median_distance_angstrom": 1.764}, "H": {"number": 0.341, "median_distance_angstrom": 1.185}}, "H": {"B": {"number": 1.205, "median_distance_angstrom": 1.185}}}, "notes_on_the_results": {"known_limit": "A later test found that the cells of amorphous B₇₈H₂₂ at 2.230 g/cm³ (a packing of 102) have partly unmixed. On average, B is 96% of the atoms in a cell's richer half and 60% in the other, where a random mix would give about 84% and 72%. The means over the cells may therefore depend on their size, and needn't be a uniform film's. ", "remarks": ["Cell 3 gave no response to a field. Its ε∞ was very uneven or far too large, as a level in the gap can make it, and is left out.", "Cell 4 gave no response to a field. Its ε∞ was very uneven or far too large, as a level in the gap can make it, and is left out.", "Cell 2's response to a field is kept, but is doubtful. Its gap in r²SCAN is under 0.25 eV on the spectrum's finer mesh, and defect levels often inflate such a cell's ε∞, which here is 13.7.", "Where a cell's gap on that mesh is over 0.25 eV, ε∞ is 12.5.", "HSE06's highest filled and lowest empty levels at Γ, which may be a defect's, lie 0.85, 1.14, 0.87, 0.61 eV apart in the cells. It puts the six levels on each side of the gap 0.56 eV further apart, on average, than r²SCAN does.", "The cells' own indices are 3.265, 3.387.", "These cells' mean spectrum absorbs at the index's wavelength (α is about 200,000 cm⁻¹), so that figure is the real part."]}, "run_times": ["melt and quenches on learned NEPs in LAMMPS, and an anneal on PET-MAD-S 1.6, 6 runs (118 atoms): 4,346 to 6,948 s each on 4 vCPUs (AMD EPYC, Intel Xeon).", "r²SCAN+rVV10 relaxation in VASP, 6 runs (118 atoms): 492 to 654 s each on 16 vCPUs (AMD EPYC, Intel Xeon).", "r²SCAN response to a field in VASP, 4 runs (118 atoms): 447 to 1,398 s each on 16 vCPUs (AMD EPYC, Intel Xeon).", "r²SCAN+rVV10 force constants in VASP, 3 runs (118 atoms): 378 to 992 s each on 16 vCPUs (AMD EPYC).", "r²SCAN+rVV10 elastic constants in VASP, 6 runs (118 atoms): 555 to 1,070 s each on 16 vCPUs (AMD EPYC, Intel Xeon).", "HSE06 levels in VASP, 4 runs (118 atoms): 47 to 95 s each on 16 vCPUs (AMD EPYC, Intel Xeon).", "r²SCAN optical spectrum in VASP, 4 runs (118 atoms): 186 to 223 s each on 16 vCPUs (AMD EPYC).", "r²SCAN+rVV10 force constants in VASP, with no result: 471 s on 16 vCPUs (AMD EPYC)."]}